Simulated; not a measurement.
{"formula": "Ba3Sr2Pt2", "space_group": "C2/m", "property": "electric field gradients and quadrupole couplings", "method": {"name": "r²SCAN", "program": "our DFT code", "known_error": "In our tests on 74 crystals, 83 quadrupole couplings of various elements lay typically 10% from the measured ones, and within 25% four times in five, though small ones can be far off."}, "notes": ["The gradients are for atoms at rest. Vzz is the tensor's principal value of largest size. A coupling is the size of eQVzz/h, for the isotope's tabulated quadrupole moment Q (Stone, IAEA, INDC(NDS)-0833, 2021). A site's number counts its element's sites in the structure's order. The gradients are calculated with harder PAW data than usual, which can change the gradients at elements other than Pt by about a tenth.", "Spin–orbit coupling is left out, which can move the gradients at and beside Pt. In our tests it moved some heavy elements' by next to nothing, and Bi's in Bi₂Se₃ by over half.", "The gradient at Pt is what is left of large parts that cancel. In our repeats of gradients over 0.3 × 10²¹ V/m² that passed our other checks, our DFT code's and VASP's sizes differed by over a quarter at 3 of 36 sites of Pd and 12 of 55 of Pt."], "caution": "Some of these results are doubtful; see the notes after them.", "values": {"sites": {"Ba1": {"Vzz_1e21_V_per_m2": 14.2, "asymmetry": 0.09, "isotope": "137Ba", "quadrupole_coupling_size_MHz": 80.8, "highest_NQR_line_MHz": 40.5}, "Ba2": {"Vzz_1e21_V_per_m2": 3.72, "asymmetry": 0.2, "isotope": "137Ba", "quadrupole_coupling_size_MHz": 21.2, "highest_NQR_line_MHz": 10.7}, "Sr": {"Vzz_1e21_V_per_m2": 3.73, "asymmetry": 0.41, "isotope": "87Sr", "quadrupole_coupling_size_MHz": 27.5, "highest_NQR_line_MHz": 4.52}}}, "structure": {"cell": {"a": 14.483, "b": 4.398, "c": 9.203, "beta": 110.63}, "sites": [["Ba", "2a", 0, 0, 0], ["Ba", "4i", 0.1284, 0, 0.4287], ["Sr", "4i", 0.3184, 0, 0.1706], ["Pt", "4i", 0.3168, 0, 0.7924]], "relaxed_in": "r²SCAN", "starting_structure": "a calculated one from the Alexandria database"}, "ground_state": {"method": "r²SCAN", "program": "our DFT code", "energy_above_hull_meV_per_atom": 58, "magnetic_order": "none"}, "notes_on_the_results": {"notes": ["By Löwdin's projections, Pt's d orbitals hold 9.20 electrons, and dxy + dx²−y² − (dxz + dyz)/2 − dz² is −0.01, with z along the axis of Vzz. These counts move charge from anions to cations, so they compare only between sites with like neighbours, and to about 0.03 electron. A positive imbalance makes Vzz more positive, but uneven p orbitals, which aren't counted, often outweigh it.", "At Ba1, Ba2 and Sr, a coarser mesh of k-points may change the gradient by up to a quarter, or by 0.04 × 10²¹ V/m² where it is small.", "Where the asymmetry is near 1, Vzz's sign and axis say little."]}, "run_times": {"this_property": ["Our DFT code, r²SCAN single point with electric field gradients, 2 runs (7 atoms, 800 eV cutoff): 50 s (800 k-points) and 76 s (1,470 k-points) on 16 vCPUs (AMD EPYC).", "Our DFT code, r²SCAN single point (7 atoms, 392 k-points): 16 s on 16 vCPUs (AMD EPYC).", "Together these used 38 vCPU-minutes."]}}